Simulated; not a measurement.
{"formula": "LaCu4Ge2", "space_group": "Cmmm", "property": "optical response and colour of a metal", "method": {"name": "r²SCAN", "program": "dft", "known_error": "In our tests on 21 metals, its reflectance near 633 nm missed the measured one by 4 percentage points in the median, but by 19 to 28 in copper, TiN and AuAl₂, and in an earlier test by 38 in VN."}, "notes": ["The spectrum is that of independent particles, without local fields or spin–orbit coupling. The free electrons' damping isn't calculated, but taken as 0.1 eV. The transitions between bands are smeared by 0.1 eV, and their lifetimes, which would smooth peaks and dips, are left out.", "A reflectance is a flat surface's at normal incidence, and the colour is that of its mirror reflection in daylight. They and ε are means over polarisations. The film is free-standing and has that mean ε, and the sunlight is AM1.5G. The sphere is far smaller than the wavelength, and a value for a range is a mean over photon energy.", "r²SCAN puts the filled d bands of Cu too high, so any transitions from them begin too low, in a true metal by some tenths of an eV. r²SCAN misplaces the f levels of La, so the transitions from or to them are unreliable.", "The lowest plasmon is taken as the first energy at which ε₁ rises through zero with an ε₂ under 2, or under 5 if that zero is sharp. The strongest peak of energy loss can lie far higher. Over 8 eV ε₁ often grazes zero, so the plasmon can be many eV wide, and another zero could have counted. Its energy hasn't been tested against measurement."], "values": {"unscreened_plasma_energy_of_free_electrons_eV": 5.67, "least_unscreened_plasma_energy_over_polarisations_eV": 5.17, "polarisation_of_plasmon_and_onset": "along b", "lowest_plasmon_eV": 14.45, "interband_onset_eV": null, "reflectance_percent": {"450 nm": 47, "550 nm": 53, "633 nm": 54, "650 nm": 55}, "permittivity_at_633_nm": {"ε1": -2.2, "ε2": 14}, "interband_ε2": {"0.5 eV": 39, "0.75 eV": 30, "1 eV": 25, "1.25 eV": 16, "1.5 eV": 16, "2 eV": 14, "3 eV": 11, "5 eV": 8.9}, "plasmonic_quality_−ε1/ε2_at_633_nm": 0.15, "colour_CIELAB": {"L*": 78, "a*": -1, "b*": 5, "C*": 5}, "sunlight_absorbed_by_an_opaque_piece_percent": 39, "daylight_through_a_10_nm_film_percent": 31, "width_of_hyperbolic_range_eV": 0.0, "absorption_of_a_small_sphere_in_water_um2_per_um3": {"400 to 700 nm": 20, "700 to 1350 nm": 6.5}, "mean_interband_ε2_from_800_to_2500_nm": 24}, "structure": {"cell": {"a": 4.178, "b": 13.048, "c": 4.188}, "sites": [["La", "2a", 0, 0, 0], ["Cu", "4i", 0, 0.305, 0], ["Cu", "4j", 0, 0.1939, 0.5], ["Ge", "4j", 0, 0.3994, 0.5]], "relaxed_in": "r²SCAN", "starting_structure": "a guess, made by putting other elements into a known structure and scaling its cell"}, "ground_state": {"method": "r²SCAN", "program": "dft", "energy_above_hull_meV_per_atom": 74, "magnetic_order": "none"}, "notes_on_the_results": {"notes": ["The free electrons' plasma energy is 5.67 eV (5.4 along a, 6.4 along b and 5.2 along c). The plasmon is given for light polarised along b, where the crystal conducts best. That polarisation's ε₁ first rises through zero at 4.11 eV, but with an ε₂ of 7.7 that is too damped to count as a plasmon. The lowest zero that is sharp, or has little loss, is the plasmon at 14.45 eV.", "For light polarised along b, the ε₂ of the transitions between bands is already over 1 at 0.3 eV, the lowest energy that is looked at, so no onset is given. A clear window, in which it stays under 1 just above the plasmon, is looked for only where the plasmon lies under 5 eV.", "At 633 nm, by axis, ε is −0.70 + 13i along a, −10 + 12i along b and 4.3 + 18i along c. Depending on the polarisation, it reflects 47% along a, 67% along b and 49% along c, a contrast of 20 points.", "The absorption of a small sphere of it in water has no strong, clear peak between 0.5 and 5 eV, but rises to 52 μm² per μm³ by 5 eV. The sphere's plasmon needs ε₁ near −3.5 and a small ε₂.", "From 1.45 eV to 3.41 eV, ε₁ is negative for one polarisation and positive for another, and that is the widest of several such stretches. But to count as hyperbolic it has to be larger in size than ε₂ in both, and no such range is 0.05 eV wide. Within that stretch it comes nearest at 1.72 eV, where ε is −2.9 + 16i along a, −16 + 15i along b and 4.7 + 16i along c."]}, "run_times": {"this_property": ["r²SCAN single point with independent-particle optics (7 atoms, 576 k-points, 106 bands, k·p interpolation between the k-points): 2.2 min on 4 vCPUs (AMD EPYC)."]}}